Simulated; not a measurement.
{"formula": "P2O5", "space_group": "Fdd2", "property": "point defect", "of": {"defect": "interstitial Cu"}, "method": {"name": "DD-RSH-CAM supercell at one k-point, with the atoms held where r²SCAN left them after a search in PBEsol, and corrected for its size", "program": "VASP 6.6.1, with our DFT code for the band gap and the permittivities, and pydefect 0.10.1 for the correction", "known_error": "This sort of defect wasn't checked systematically, but donors' levels deeper than 0.1 eV were 0.4 eV from measured ones on average, and anion vacancies' 0.2 eV."}, "notes": ["Charges from +3 to −1 were calculated, in a supercell of 84 atoms whose images lie 10.6 Å apart. There, at one mean-value k-point, away from Γ, VASP relaxed 16 defect structures with PBEsol, and then, with r²SCAN, the best at each charge that the defect held. A relaxation stops, often at its first step in the second functional, once it is predicted to gain under 4 meV more in the first or 8 meV in the second, and that gain is counted. One that runs out of steps may have up to 50 meV left. The size correction (after Kumagai and Oba) uses a static permittivity of 3.5 to 5.6 by axis.", "Where Cu has a partly filled d or f shell, its levels are less sure, since its structures and spins come from semilocal functionals, and a hybrid too can misplace such a shell.", "Each charge's spin was chosen at a k-point that splits degenerate levels, and in PBEsol unless another came close there, so a higher one may be the true one. Only its likeliest places were calculated, so a lower one may have been missed. Only the nearest neighbours are listed, so longer bonds may be left out.", "In our tests on nine oxides of Zn, Cd or main-group metals, DD-RSH-CAM's gap was always wider than the measured one, by 0.7 eV on average. So this gap may be too wide, and levels may lie nearer one edge or both than is given.", "The remaining notes are on the crystal's structure and ground state.", "A real form can lie above another if it is made at high pressure or temperature. DFT can also misrank two forms, as r²SCAN puts rutile above anatase, and hcp Co above bcc.", "The gap in r²SCAN is typically 20 to 30% too narrow, by our tests."], "caution": "Some of these results are doubtful; see the notes after them.", "values": {"host_band_gap_eV": 10.76, "stable_charges": [2, 1, -1], "transition_levels": [{"charges": "+2/+1", "above_valence_band_eV": 5.2, "below_conduction_band_eV": 5.56}, {"charges": "+1/-1", "above_valence_band_eV": 7.5, "below_conduction_band_eV": 3.26}]}, "structure": {"cell": {"a": 8.137, "b": 16.367, "c": 5.32}, "sites": [["P", "16b", 0.0802, 0.0753, 0], ["O", "8a", 0, 0, 0.1431], ["O", "16b", 0.0709, 0.3637, 0.4746], ["O", "16b", 0.0842, 0.3062, 0.0188]], "relaxed_in": "r²SCAN", "starting_structure": "a measured one from the Crystallography Open Database"}, "ground_state": {"method": "r²SCAN", "program": "our DFT code", "energy_above_hull_meV_per_atom": 7, "magnetic_order": "none"}, "notes_on_the_results": {"notes": ["VASP then ran DD-RSH-CAM on five of the defect's structures and on the perfect cell, with the atoms held. Those are the states that were stable in r²SCAN or might become so, with any other spin that lay lowest in PBEsol but that neither of the two could hold, and the hybrid hasn't tested any other charge. The valence-band top is the perfect cell's highest level, moved by r²SCAN's step from its k-point to the true top, and the gap of 10.8 eV is DD-RSH-CAM's by our DFT code. DD-RSH-CAM's share of exact exchange falls from 100% at short range to 41% at long range, which is the inverse of the crystal's electronic permittivity, and is half way between at 0.3 Å.", "As the Fermi level rises through the gap, the defect's charge goes from +2 to +1, then −1. (+2/+1) lies 5.20 eV above the valence-band top and 5.56 eV below the conduction-band bottom. (+1/−1) lies 7.50 eV above the valence-band top and 3.26 eV below the conduction-band bottom. It takes more than one electron at once (negative U), and there the charge 0 lies 0.95 eV higher.", "Counting from the valence-band top, the study from r²SCAN's energies, in HSE06's gap of 7.6 eV, has (+2/+1) at 2.12 eV; (+1/−1) at 5.05 eV. That puts (+2/+1) 5.50 eV and (+1/−1) 2.57 eV below HSE06's conduction-band bottom.", "At a charge of +1, it has 4 O at 2.06 to 2.22 Å. At a charge of +2, with one unpaired electron and 91% of the atoms' spin on one Cu, it has 5 O at 1.97 to 2.34 Å. At a charge of −1, it has 4 O at 2.11 to 2.47 Å and 1 P at 2.17 Å, and one O atom has moved 1.3 Å away from it.", "At a charge of −1, DD-RSH-CAM leaves a force of 2.2 eV/Å, net of any in the perfect cell, on an atom, so that state might gain up to some tenths of an eV by relaxing.", "The remaining notes are on the crystal's structure and ground state.", "The crystal lies 7 meV per atom above another structure of this formula, a measured one (COD 2003536) in space group Pnma, whose strongest bonds, judged by their lengths, form layers."]}, "run_times": {"this_property": ["Our DFT code, r²SCAN DFPT permittivity and Born charges with their ground state (14 atoms, 48 k-points, further k-points of its own for the field's response): 8 s on 16 vCPUs (AMD EPYC).", "Our DFT code, RPA@r²SCAN dielectric matrix at one q-point with its ground state (14 atoms, 3 k-points, 739 empty bands, 150 eV screening cutoff): 13 s on 16 vCPUs (AMD EPYC).", "Our DFT code, DD-RSH-CAM single point (14 atoms, 32 k-points): 43 s on 16 vCPUs (AMD EPYC).", "Our DFT code, DD-RSH-CAM's screened stand-in single point with band energies (14 atoms, 32 k-points, bands at 1 k-point): 41 s on 16 vCPUs (AMD EPYC).", "Our DFT code, r²SCAN single point (14 atoms, 48 k-points): 12 s on 4 vCPUs (AMD EPYC).", "Our DFT code, HSE06 single point with band energies (14 atoms, 32 k-points, bands at 1 k-point): 31 s on 16 vCPUs (AMD EPYC).", "Our DFT code, r²SCAN single point with band energies (14 atoms, 96 k-points, bands at 4 k-points): 17 s on 4 vCPUs (AMD EPYC).", "Our DFT code, r²SCAN DFPT Γ-point phonons, permittivity and Born charges with their ground state (14 atoms, 48 k-points, further k-points of its own for the field's response): 18 s on 16 vCPUs (AMD EPYC).", "pydefect, finite-size charge corrections, 23 runs: 2 to 3 s each on 4 vCPUs, summing to 53 s.", "Its runs, timed or not, include those on the perfect crystal, and the semilocal search for the defect's structures."]}}